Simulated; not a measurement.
{"formula": "YPdSi3", "space_group": "P2/m", "property": "electric field gradients and quadrupole couplings", "method": {"name": "r²SCAN", "program": "our DFT code", "known_error": "In our tests on 74 crystals, 83 quadrupole couplings of various elements lay typically 10% from the measured ones, and within 25% four times in five, though small ones can be far off."}, "notes": ["The gradients are for atoms at rest. Vzz is the tensor's principal value of largest size. A coupling is the size of eQVzz/h, for the isotope's tabulated quadrupole moment Q (Stone, IAEA, INDC(NDS)-0833, 2021). A site's number counts its element's sites in the structure's order.", "The gradient at Pd is what is left of large parts that cancel. In our repeats of gradients over 0.3 × 10²¹ V/m² that passed our other checks, our DFT code's and VASP's sizes differed by over a quarter at 3 of 36 sites of Pd and 12 of 55 of Pt."], "caution": "Some of these results are doubtful; see the notes after them.", "values": {"sites": {"Y": {"Vzz_1e21_V_per_m2": 1.79, "asymmetry": 0.13}, "Pd": {"Vzz_1e21_V_per_m2": -4.72, "asymmetry": 0.02, "Vzz_axis": "at 42° to its shortest bond (to Si)", "isotope": "105Pd", "quadrupole_coupling_size_MHz": 75.4, "highest_NQR_line_MHz": 22.6}, "Si1": {"Vzz_1e21_V_per_m2": -3.0, "asymmetry": 0.88}, "Si2": {"Vzz_1e21_V_per_m2": -3.27, "asymmetry": 0.97}, "Si3": {"Vzz_1e21_V_per_m2": 2.91, "asymmetry": 0.71}}}, "structure": {"cell": {"a": 4.107, "b": 4.015, "c": 11.001, "beta": 100.65}, "sites": [["Y", "2m", 0.1713, 0, 0.3404], ["Pd", "2n", 0.3618, 0.5, 0.7771], ["Si", "2m", 0.4738, 0, 0.1046], ["Si", "2n", 0.0716, 0.5, 0.1081], ["Si", "2n", 0.2786, 0.5, 0.5572]], "relaxed_in": "r²SCAN", "starting_structure": "a calculated one from the Alexandria database"}, "ground_state": {"method": "r²SCAN", "program": "our DFT code", "energy_above_hull_meV_per_atom": 42, "magnetic_order": "none"}, "notes_on_the_results": {"notes": ["By Löwdin's projections, Pd's d orbitals hold 9.23 electrons, and dxy + dx²−y² − (dxz + dyz)/2 − dz² is −0.01, with z along the axis of Vzz. These counts move charge from anions to cations, so they compare only between sites with like neighbours, and to about 0.03 electron. A positive imbalance makes Vzz more positive, but uneven p orbitals, which aren't counted, often outweigh it.", "At Y, Si1, Si2 and Si3, a coarser mesh of k-points may change the gradient by up to a quarter, or by 0.04 × 10²¹ V/m² where it is small.", "Where the asymmetry is near 1, Vzz's sign and axis say little."]}, "run_times": {"this_property": ["Our DFT code, r²SCAN single point with electric field gradients, 2 runs (10 atoms): 13 s (1,040 k-points) and 22 s (2,340 k-points) on 16 vCPUs (AMD EPYC).", "Our DFT code, r²SCAN single point (10 atoms, 480 k-points): 10 s on 16 vCPUs (AMD EPYC).", "Together these used 12 vCPU-minutes."]}}